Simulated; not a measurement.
{"formula": "Cr2Ir3Zn", "space_group": "P4/mmm", "property": "relaxed structure and formation energy", "method": {"name": "r²SCAN", "program": "dft", "known_error": "On magnetic metals in our tests, it missed measured formation enthalpies by 0.08 eV per atom and volumes by 2% on average. Its competing phases and elements may have used any of our builds. Put on one zero, their energies agreed within 0.13 meV per atom in nine of ten, but about one magnetic run in fifty ended in another state."}, "notes": ["A learned potential took the relaxation's first steps, and DFT finished it. No distortion of lower symmetry was looked for, except any that an order of spins or orbitals brings, so the crystal may be unstable against one.", "The values with spin–orbit coupling rest on a further run, with no atom moved and the spins started along c. All the others leave it out.", "The hull is built from a list of measured and predicted phases of these elements, in the same method. Most of those were relaxed by a learned potential and then loosely by DFT, which in a few left the potential's cell as it was.", "In our tests the cohesive energies of 22 transition metals missed by 0.4 eV per atom on average, and a compound carries its elements' errors in proportion.", "The states at the Fermi level are averaged over about 0.1 eV.", "A label such as Ir1 counts that element's sites, in the structure's order.", "The formation energy is relative to antiferromagnetic bcc Cr, fcc Ir and hcp Zn.", "Our list of phases has no other structure of this formula, so none was compared.", "r²SCAN puts the magnetic metals Cr, Fe and Co too low in energy beside many of their compounds, so one that has been made can seem unstable, most of all where that element is among its competing phases. In our tests, the formation energies of CoSb, Co₂P, Zr₂Co, HfCo₂, FeGe, FeSi and Cr₃Si lay about 0.1 to 0.2 eV per atom above measured ones, but those of Pt's alloys with Cr or Fe (CrPt₃, FePt, FePt₃ and Fe₃Pt) lay about as far below.", "r²SCAN can give a metal moments that are too large, or that the real one lacks, and can choose the wrong order."], "values": {"formation_energy_eV_per_atom": -0.248, "energy_above_hull_meV_per_atom": 18, "cohesive_energy_eV_per_atom": 5.22, "band_gap_eV": 0.0, "states_at_fermi_level_per_eV_per_atom": 0.74, "unenhanced_sommerfeld_coefficient_mJ_per_K2_per_mol_of_atoms": 1.73, "density_g_per_cm3": 15.2, "volume_Å3_per_atom": 13.58, "magnetic_order": "antiferromagnetic", "kind_of_order_is_decided_in_this_method": true, "net_moment_μB_per_formula_unit": 0.0, "formation_energy_with_spin_orbit_eV_per_atom": -0.244, "band_gap_with_spin_orbit_eV": 0.0, "states_at_fermi_level_with_spin_orbit_per_eV_per_atom": 0.76, "dimensions_of_bonding": 3, "is_polar": false, "nearest_neighbours_Å": {"Cr–Ir": 2.6, "Ir–Zn": 2.67}, "neighbours": {"Cr": "8 Ir (4 at 2.60 and 4 at 2.67 Å) and 4 Cr at 2.75 Å [cuboctahedron]", "Ir1": "8 Cr at 2.67 Å and 4 Ir at 2.75 Å [cuboctahedron]", "Ir2": "4 Cr at 2.60 Å, 4 Zn at 2.67 Å and 4 Ir at 2.75 Å [cuboctahedron]", "Zn": "8 Ir at 2.67 Å and 4 Zn at 2.75 Å [cuboctahedron]"}, "shortest_distances_of_other_pairs_Å": {"Cr–Zn": 3.54}, "lowest_mixture_of_other_formulas": [{"formula": "CrIr2Zn", "space_group": "Fm-3m", "share_of_atoms": 0.667, "formation_energy_eV_per_atom": -0.274, "structure_is_by_analogy": true}, {"formula": "CrIr", "space_group": "Pmma", "share_of_atoms": 0.333, "formation_energy_eV_per_atom": -0.249, "structure_is_by_analogy": true}], "energy_above_that_mixture_meV_per_atom": 18}, "structure": {"cell": {"a": 2.754, "c": 10.744}, "sites": [["Cr", "2g", 0, 0, 0.1701], ["Ir", "1c", 0.5, 0.5, 0], ["Ir", "2h", 0.5, 0.5, 0.3301], ["Zn", "1b", 0, 0, 0.5]], "relaxed_in": "r²SCAN", "before_relaxation": {"source": "a calculated one from the Alexandria database", "space_group": "P4/mmm", "cell": {"a": 2.726, "c": 10.917}, "sites": [["Cr", "2g", 0, 0, 0.1682], ["Ir", "1c", 0.5, 0.5, 0], ["Ir", "2h", 0.5, 0.5, 0.3219], ["Zn", "1b", 0, 0, 0.5]]}}, "run_times": {"relaxation_and_ground_state": ["The learned potential PET-OMat, first guess at the structure, which DFT may not use (6 atoms): 11 s on 4 vCPUs (AMD EPYC).", "r²SCAN single point, 14 runs: from 8 s (6 atoms, 144 k-points, spin-polarised) to 23 s (12 atoms, 288 k-points, spin-polarised, light settings) on 4 vCPUs (AMD EPYC), summing to 3.4 min.", "r²SCAN single point, 7 runs (spin-polarised): from 10 s (12 atoms, 300 k-points, light settings) to 45 s (24 atoms, 256 k-points, light settings) on 16 vCPUs (AMD EPYC), summing to 2.1 min.", "r²SCAN relaxation, 4 runs (spin-polarised): from 13 s (6 atoms, 484 k-points, 7 steps) to 24 s (12 atoms, 784 k-points, 4 steps) on 16 vCPUs, summing to 68 s.", "r²SCAN single point with band energies (12 atoms, 784 k-points, bands at 152 k-points, spin-polarised): 33 s on 16 vCPUs (AMD EPYC).", "r²SCAN single point with density of states (12 atoms, 144 k-points, 1,152-point k-mesh for the density of states, spin-polarised): 17 s on 16 vCPUs (AMD EPYC).", "r²SCAN+SOC single point with density of states (12 atoms, 144 k-points, 1,152-point k-mesh for the density of states): 35 s on 16 vCPUs (Intel Xeon).", "Together these used 89 vCPU-minutes."]}}